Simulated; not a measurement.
{"formula": "K4P4O12·2H2O", "space_group": "P-1", "property": "orbital make-up of the electronic states", "method": {"name": "r²SCAN, with Löwdin's projections of the states", "program": "our DFT code", "known_error": "In our tests on 61 crystals, our DFT code and VASP agreed within 0.05 eV on a centre and 1 point on a share nine times in ten, but another choice of orbitals often changes a share by 10 to 60% of itself, and typically moves a centre by 0.1 eV, or by 0.3 for an early metal's d and 0.7 for a metal's p."}, "notes": ["Our DFT code projects the states on free atoms' orbitals, made orthogonal by Löwdin's method, and our own script averages over energy, so counts and shares are approximate.", "A shell's centre is the mean energy of the middle 80% of its filled states, over all its element's atoms, and its marks are the means around their 10% and 90% points. Its count includes its share of the bonds, so a formally empty shell has one too.", "What a shell has below the lowest energy that is counted, as in the 2s bands of N, O and F, is left out, so its count can be short.", "Energies are from the valence-band top, and states are counted down to −12 eV, or −17 for K 3p. A shell may have gaps between its marks, so its centre is a mean and needn't be a level. Weight in a distant band can pull a mark far out, and the centre too.", "The shares of the highest filled and the lowest empty state are means over any states that are degenerate with them. Those within 0.3 eV can differ, since a flatter band nearby can outweigh that state.", "The remaining notes are on the crystal's structure and ground state.", "The gap in r²SCAN is typically 20 to 30% too narrow, by our tests."], "caution": "Some of these results are doubtful; see the notes after them.", "values": {"filled_shells": {"K 3p": {"electrons_per_atom": 6.0, "centre_eV": -10.45, "lower_mark_eV": -10.6, "upper_mark_eV": -10.3}, "H 1s": {"electrons_per_atom": 0.4, "centre_eV": -5.87, "lower_mark_eV": -6.4, "upper_mark_eV": -3.3}, "P 3p": {"electrons_per_atom": 1.2, "centre_eV": -5.19, "lower_mark_eV": -9.5, "upper_mark_eV": -1.5}, "O 2p": {"electrons_per_atom": 5.0, "centre_eV": -2.44, "lower_mark_eV": -6.7, "upper_mark_eV": -0.3}}, "shares_within_0.3_eV_of_the_valence_band_top_percent": {"O 2p": 97, "P 3p": 1, "the rest": 2}, "shares_within_0.3_eV_of_the_conduction_band_bottom_percent": {"H 1s": 4, "O 2p": 3, "the rest": 93}, "shares_of_the_highest_filled_state_percent": {"O 2p": 98, "P 3p": 1, "the rest": 2}, "shares_of_the_lowest_empty_state_percent": {"H 1s": 3, "O 2p": 2, "the rest": 95}}, "structure": {"cell": {"a": 8.131, "b": 8.205, "c": 11.18, "alpha": 82.37, "beta": 84.29, "gamma": 88.85}, "sites": [["K", "2i", 0.1137, 0.202, 0.0701], ["K", "2i", 0.2139, 0.3762, 0.4258], ["K", "2i", 0.253, 0.7939, 0.552], ["K", "2i", 0.3195, 0.7184, 0.0476], ["H", "2i", 0.236, 0.0133, 0.3196], ["H", "2i", 0.4036, 0.0544, 0.3579], ["H", "2i", 0.4313, 0.3818, 0.1663], ["H", "2i", 0.48, 0.2011, 0.1826], ["P", "2i", 0.0209, 0.7859, 0.2825], ["P", "2i", 0.1254, 0.504, 0.7965], ["P", "2i", 0.2827, 0.0441, 0.7857], ["P", "2i", 0.4419, 0.3605, 0.6979], ["O", "2i", 0.0236, 0.3311, 0.8153], ["O", "2i", 0.0242, 0.6385, 0.7373], ["O", "2i", 0.0509, 0.6879, 0.3999], ["O", "2i", 0.1477, 0.902, 0.2165], ["O", "2i", 0.1517, 0.1158, 0.6923], ["O", "2i", 0.1875, 0.5155, 0.9152], ["O", "2i", 0.1989, 0.9845, 0.9072], ["O", "2i", 0.2727, 0.4696, 0.6934], ["O", "2i", 0.2856, 0.0613, 0.383], ["O", "2i", 0.3847, 0.2069, 0.7998], ["O", "2i", 0.3926, 0.9294, 0.7212], ["O", "2i", 0.4226, 0.2816, 0.1289], ["O", "2i", 0.4313, 0.5505, 0.249], ["O", "2i", 0.4776, 0.3088, 0.576]], "relaxed_in": "r²SCAN", "starting_structure": "a measured one from the Crystallography Open Database"}, "ground_state": {"method": "r²SCAN", "program": "our DFT code", "energy_above_hull_meV_per_atom": 30, "magnetic_order": "none"}, "notes_on_the_results": {"notes": ["The highest energy at which K 3p holds most of the states is −10.30 eV, and the next band begins 0.05 eV above that.", "The rest of the states lies in shells that aren't named, such as most elements' outer s, or in no orbital, as between the atoms. At the conduction-band bottom it is so large that the named shells are a poor description. Most metals' empty p shells aren't projected on, so their neighbours' counts and shares take in part of that weight."]}, "run_times": {"this_property": ["Our DFT code, r²SCAN single point with density of states (52 atoms, 3×3×3 k-mesh, 245-point k-mesh for the density of states): 2.5 min on 16 vCPUs (AMD EPYC)."]}}